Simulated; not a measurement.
{"formula": "GaCrWO6", "space_group": "P4_2nm", "property": "magnetic ordering temperature, exchange couplings and magnons", "method": {"name": "r²SCAN+U (U = 1 eV on Cr and 3 eV on W) fit to collinear orders' energies, with a classical Monte Carlo", "program": "The DFT code and UppASD 6.0.2", "known_error": "On oxides and fluorides with a U it was mostly too low, and came within a quarter of the measured ordering temperature for 7 of 9 in our first test but only 1 of 11 in a second, where it gave 0.1 to 2 times the measured one, and it was far too high for a ferromagnetic iodide."}, "notes": ["The couplings are from the energies of collinear orders, with the relaxed crystal held. 14 runs were made, in cells of up to 36 atoms. The k-meshes have 24 to 75 points.", "The magnons are from linear spin-wave theory without anisotropy.", "The Curie–Weiss temperature is much rougher than an ordering temperature, and can have the wrong sign where couplings compete.", "A coupling's neighbours are the number of such pairs that an atom of its first site has, on average.", "With the same couplings, quantum spins S would have mean-field and Curie–Weiss temperatures (S + 1)/S times as large as these classical ones.", "With a U the couplings and magnons may still be too strong. Classical spins order too low, which can hide that in the temperature.", "The values leave out spin–orbit coupling.", "The remaining notes are on the crystal's structure and ground state.", "In our tests on oxides, the gap in r²SCAN with a U missed measured ones by 0.5 eV on average, and was about as often too wide as too narrow.", "r²SCAN+U can choose the wrong magnetic order, or give one to a crystal that really has none."], "caution": "Some of these results are doubtful; see the notes after them.", "values": {"neel_temperature_K": 5.6, "mean_field_temperature_K": 8.2, "curie_weiss_temperature_K": -16, "model_keeps_the_order": true, "magnon_bandwidth_meV": 1.6, "fastest_magnon_speed_km_per_s": 0.76, "mean_spins_with_what_they_induce_μB": {"Cr": 3.0}, "chief_couplings": [{"pair": "Cr–Cr", "distance_Å": 4.58, "neighbours": 4, "spins": "opposed", "J_meV": -0.35}, {"pair": "Cr–Cr", "distance_Å": 5.51, "neighbours": 4, "spins": "opposed", "J_meV": -0.41}, {"pair": "Cr–Cr", "distance_Å": 5.51, "neighbours": 4, "spins": "parallel", "J_meV": -0.24}, {"pair": "Cr–Cr", "distance_Å": 6.48, "neighbours": 2, "spins": "parallel", "J_meV": 0.01}, {"pair": "Cr–Cr", "distance_Å": 8.9, "neighbours": 2, "spins": "opposed", "J_meV": -0.01}]}, "structure": {"cell": {"a": 4.581, "c": 8.903}, "sites": [["Ga", "2a", 0, 0, 0], ["Cr", "2a", 0, 0, 0.3296], ["W", "2a", 0, 0, 0.6637], ["O", "4c", 0.1945, 0.1945, 0.8259], ["O", "4c", 0.1959, 0.1959, 0.5044], ["O", "4c", 0.2007, 0.2007, 0.1639]], "relaxed_in": "r²SCAN+U (U = 1 eV on Cr and 3 eV on W)", "starting_structure": "a calculated one from the Alexandria database"}, "ground_state": {"method": "r²SCAN+U", "program": "dft", "energy_above_hull_meV_per_atom": 17, "magnetic_order": "antiferromagnetic"}, "notes_on_the_results": {"notes": ["They are fitted to E = −Σ J e·e over pairs of unit vectors, so a positive J favours parallel spins. There are 5 couplings, out to 8.9 Å, which take in those of longer bonds. The fit has no separate term for 3 bonds within that reach. The fit misses the energies by 0.00 meV per spin, where those energies span 3.1 meV per spin.", "All of one atom's couplings add up to: Cr +2.12 meV. In such a sum each counts as positive where it favours this order. In the model, parallel spins lie 3.1 meV per spin above this order, with the structure held.", "In the model this order is stable against every small turn, so no spiral, canting or other order lies lower.", "Couplings that oppose this order cancel 31% of those that favour it. The Monte Carlo's figure is sensitive to errors in that share."]}, "run_times": {"this_property": ["r²SCAN+U single point, 9 runs (spin-polarised): from 25 s (18 atoms, 75 k-points) to 48 s (36 atoms, 24 k-points) on 4 vCPUs (AMD EPYC), summing to 6.0 min.", "r²SCAN+U single point, 5 runs (36 atoms, spin-polarised): from 24 s (24 k-points) to 28 s (32 k-points) on 16 vCPUs (AMD EPYC), summing to 2.1 min.", "UppASD, classical Heisenberg Monte Carlo temperature scan with the model's ground state and spin waves (4 spins and 32 couplings per cell, supercells of some thousands of spins): 20 s on 16 vCPUs (AMD EPYC).", "Together these used 63 vCPU-minutes."]}}